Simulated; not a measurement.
{"subject": "Segregation of B as an interstitial to the coincidence interface of Pnma NiSi(010) with Ta-terminated WC-type TaN(0001)", "series": ["Guests as interstitials at the coincidence interface of Pnma NiSi(010) with Ta-terminated WC-type TaN(0001), in which the guest changes", "B as an interstitial at the interfaces of NiSi (MnP type), in which the other material or the faces that meet changes"], "method": "Plane-wave PAW r²SCAN, at a cutoff of 510 eV, with no spin–orbit coupling, zero-point energy or entropy. The periodic cell has 277 sites and one guest for every 1.42 nm² of the interface, 7.6 Å from its images. Its size is fixed, and its second interface, whose atoms are held, is 12.4 Å away across the NiSi. The learned potential PET-MAD proposed forms at the interface from 66 starts. r²SCAN relaxed 6 of those forms, mostly the likeliest to be lowest. The perfect crystal, in a cell of 96 sites, was searched likewise. Throughout, the perfect crystal included, the guest is an added atom. It may prefer another sort of site, which isn't compared here. A guest beside a vacancy wasn't tried, and a large one may lie lower there. Nor was it tried on the sites of the TaN or inside that, where it may lie lower. Relaxations ran to 0.015 eV/Å, looser than the program's default, on 3 k-points with a Gaussian smearing of 0.25 eV. Each energy is a single point on 19 k-points, at a smearing of 0.15 eV, with a search for lower electronic states, extrapolated to no smearing. In those the program solves a few k-points and interpolates to the rest, which isn't its default, and the search's trials take a coarser mesh. The other cells' meshes are about as dense. The other methods are such single points on r²SCAN's lowest structures, scaled to their own volume of NiSi: PBEsol (480 eV, lengths × 0.9978) and RPBE (480 eV, lengths × 1.0162). Neighbours are an element's atoms up to 1.25 times as far as its nearest. A segregation energy is a form's energy less that of the guest's lowest form in the perfect crystal, so a negative one means that the interface binds it. Whether the guest would dissolve or precipitate isn't tested.", "known_errors": "In our tests on 6 cases at interfaces, twice the area moved the lowest segregation energy by 0.04 eV on average (8% of the mean size, and at most 0.11 eV), and the change in the work of separation by 0.07 eV on average (8% of the mean size, and at most 0.18 eV). Harder searches on other potentials found a form over 0.05 eV lower, in the bulk or at the interface, in none of 20 random cases, and on the faces in 4 of 20. None of those tests had a compound wire or SiO2. An added guest in a conducting compound has many forms. ", "lab_check": "Too few measurements could be compared to pass or fail our segregation energies at interfaces. Against the only one, a loosely measured enthalpy at Al's interface with Al₂O₃, r²SCAN bound the guest too weakly, by 57% of the measured size.", "clean_interface": {"method": "r²SCAN", "surface_cells_of_wire_and_partner": [5, 19], "angle_between_their_shortest_lattice_vectors_deg": 7.4, "wire_strain_percent": 0, "partner_principal_strains_percent": [3.5, -3.0], "wire_thickness_A": 12.4, "partner_thickness_A": 10.9, "wire_atoms_in_a_full_layer": 20, "wire_atoms_added_at_the_interface": 4, "wires_outer_layers": [{"atoms": 24, "spacing_from_the_partners_first_layer_A": 2.2}], "pairs_across_the_interface": {"Ni-N": {"shortest_A": 3.49}, "Ni-Ta": {"shortest_A": 2.49, "within_3.53_A": {"pairs_per_nm2": 27.4, "mean_A": 2.88}}, "Si-N": {"shortest_A": 3.63}, "Si-Ta": {"shortest_A": 2.53, "within_3.37_A": {"pairs_per_nm2": 25.3, "mean_A": 2.79}}}, "work_of_separation_J_m2": 4.55, "parted_face": "The faces keep the interface's own arrangement or number of atoms, so they aren't both perfect.", "work_of_adhesion_against_a_perfect_face_J_m2": 4.51, "work_of_parting_one_layer_within_the_wire_J_m2": 3.08, "found_by": "learned potentials' searches over translations and the number of the wire's formula units, with the lowest forms relaxed in r²SCAN. The orientation and termination were chosen, and the interface was kept sharp.", "antisites": "The clean interface already has Si near a site of the crystal's Ni (1.1 Å from the plane). Sites here are named by their atoms in the clean cell. So a guest or vacancy in such an atom's place is really on the other sublattice, and its binding includes that antisite's removal, while the other element in its place restores the crystal's order."}, "in_the_perfect_crystal": [{"form": "interstitial", "r²SCAN": {"nearest_site_of_the_clean_cell_A": 1.93, "guest_to_neighbours_A": {"Si": [2.1, 2.1, 2.13, 2.14], "Ni": [2.1, 2.22, 2.23, 2.27, 2.27, 2.43]}, "guest_Voronoi_volume_A3": 7.9, "largest_move_of_the_host_A": 0.22, "guest_Bader_charge_e": -1.09}}, {"form": "near a site of Ni, whose atom it has pushed into a hole", "r²SCAN": {"site_without_the_guest": {"neighbours": "6 Si at a mean 2.34 Å and 4 Ni at a mean 2.67 Å", "Voronoi_volume_A3": 11.5}, "guest_off_that_site_A": 0.62, "guest_to_neighbours_A": {"Si": [2.02, 2.02, 2.12, 2.15], "Ni": [2.09, 2.13]}, "guest_Voronoi_volume_A3": 9.8, "largest_move_of_the_host_but_for_the_pushed_atom_A": 0.28, "guest_Bader_charge_e": -1.67, "above_the_lowest_eV": 0.09}}], "at_the_interface": [{"form": "interstitial, 0.5 Å from the plane", "such_places_per_nm2": 0.7, "r²SCAN": {"nearest_site_of_the_clean_cell_A": 1.87, "guest_to_neighbours_A": {"Ni": [2.0, 2.07], "Si": [2.18, 2.23, 2.46], "Ta": [2.29, 2.29, 2.52]}, "guest_Voronoi_volume_A3": 9.7, "largest_move_of_the_host_A": 0.21, "guest_Bader_charge_e": -1.15, "segregation_energy_eV": -2.16}}, {"form": "interstitial, 0.5 Å from the plane", "such_places_per_nm2": 0.7, "r²SCAN": {"nearest_site_of_the_clean_cell_A": 1.68, "guest_to_neighbours_A": {"Ni": [1.95, 2.11], "Si": [2.17, 2.18, 2.3], "Ta": [2.21, 2.3]}, "guest_Voronoi_volume_A3": 9.4, "largest_move_of_the_host_A": 0.32, "guest_Bader_charge_e": -1.18, "segregation_energy_eV": -2.11}}, {"form": "interstitial, 0.7 Å from the plane", "such_places_per_nm2": 0.7, "r²SCAN": {"nearest_site_of_the_clean_cell_A": 1.02, "guest_to_neighbours_A": {"Ni": [2.04, 2.06, 2.17], "Si": [2.14, 2.6], "Ta": [2.39, 2.46, 2.52]}, "guest_Voronoi_volume_A3": 10.4, "largest_move_of_the_host_A": 1.27, "guest_Bader_charge_e": -0.83, "segregation_energy_eV": -1.81}}, {"form": "interstitial, 0.5 Å from the plane", "such_places_per_nm2": 0.7, "r²SCAN": {"nearest_site_of_the_clean_cell_A": 1.65, "guest_to_neighbours_A": {"Ni": [1.91, 1.96, 2.31], "Si": [1.94, 2.17], "Ta": [2.17, 2.33]}, "guest_Voronoi_volume_A3": 8.6, "largest_move_of_the_host_A": 0.31, "guest_Bader_charge_e": -1.48, "segregation_energy_eV": -1.72}}, {"form": "interstitial, 0.6 Å from the plane", "such_places_per_nm2": 0.7, "r²SCAN": {"nearest_site_of_the_clean_cell_A": 1.48, "guest_to_neighbours_A": {"Ni": [1.94, 2.13], "Si": [2.01, 2.02], "Ta": [2.33, 2.34, 2.42]}, "guest_Voronoi_volume_A3": 9.2, "largest_move_of_the_host_A": 0.51, "guest_Bader_charge_e": -1.73, "segregation_energy_eV": -1.67}}, {"form": "interstitial, 0.6 Å from the plane", "such_places_per_nm2": 0.7, "r²SCAN": {"nearest_site_of_the_clean_cell_A": 1.22, "guest_to_neighbours_A": {"Si": [1.93, 2.03], "Ni": [2.04, 2.24], "Ta": [2.28, 2.37, 2.55]}, "guest_Voronoi_volume_A3": 9.7, "largest_move_of_the_host_A": 0.76, "guest_Bader_charge_e": -1.72, "segregation_energy_eV": -1.61}}], "lowest_form": {"segregation_energy_eV": {"r²SCAN": -2.16, "PBEsol": -2.14, "RPBE": -2.02}, "agreement": "The methods agree on the sign. In r²SCAN, PBEsol and RPBE the interface binds the guest. They span 0.14 eV, or 6% of the largest."}, "cohesion": {"method": "The cell is parted between its two materials by 13 Å of vacuum, with a dipole correction, and relaxed. The change in the work of separation is the guest's energy on the faces less that in its lowest form at the interface (Rice and Wang's measure), so a positive one strengthens it and a negative one embrittles it. This is ideal brittle parting, with no plasticity, and it matters only as far as the guest gathers there. r²SCAN relaxed 3 of the potential's forms on the faces. The two materials stay joined at the cell's second interface.", "lab_check": "This sort missed its lab check, of the sign of a guest's effect on adhesion. With the guest in the lowest form that counted on either face, r²SCAN (in some cases r²SCAN+rVV10) had the right sign in 12 of 13 cases where it lowers a measured adhesion, and in 6 of 11 where it raises one (3 of 11 before we found values on oxides' faces unsound, and stopped counting them). With the guest kept on the wire's face those were 9 of 13 and 9 of 11. Most of the measurements are loose, and a bare face can be far more reactive than a real one.", "doubts": ["Some of these results are doubtful; see the notes after them."], "with_the_guest_on_the_face_of_the_wire": {"form": "added, 0.4 Å beyond the outermost plane of the face of NiSi", "r²SCAN": {"guest_to_neighbours_A": {"Ni": [1.96, 2.03, 2.03, 2.39], "Si": [1.99, 2.03]}, "largest_move_of_the_host_A": 0.38, "guest_Bader_charge_e": -1.04, "change_in_work_function_eV": 0.1, "segregation_energy_eV": -2.3}, "change_in_work_of_separation_eV_per_guest": {"r²SCAN": -0.14, "PBEsol": 0.03, "RPBE": 0.0}, "at_this_coverage": {"r²SCAN": {"J_m2": -0.02, "percent_of_the_clean_work": -0.3}}, "agreement": "In r²SCAN it lowers the work of separation of the interface. In PBEsol and RPBE the value is within 0.05 eV of zero. They span 0.17 eV, or 121% of the largest."}, "with_the_guest_on_the_face_of_the_other_material": {"form": "added, 1.3 Å beyond the outermost plane of the face of TaN", "r²SCAN": {"guest_to_neighbours_A": {"Ta": [2.18, 2.18, 2.18]}, "largest_move_of_the_host_A": 0.07, "guest_Bader_charge_e": -1.26, "change_in_work_function_eV": 0.01, "segregation_energy_eV": -2.24}, "change_in_work_of_separation_eV_per_guest": {"r²SCAN": -0.09, "PBEsol": 0.42, "RPBE": -0.04}, "at_this_coverage": {"r²SCAN": {"J_m2": -0.01, "percent_of_the_clean_work": -0.2}}, "agreement": "The methods disagree on the sign. In r²SCAN it lowers the work of this parting, which isn't the easiest. In PBEsol it raises the work of this parting, which isn't the easiest. In RPBE the value is within 0.05 eV of zero. They span 0.51 eV, or 121% of the largest."}, "notes_on_the_results": {"doubts": ["In r²SCAN, on the faces, the cell without the guest is magnetic, which may be an artefact.", "The clean NiSi parts more easily within itself, so this isn't where the joint would break, and its own atoms may also gain by staying on the other face."]}}, "structure": {"about": "The lowest form at the interface, relaxed in r²SCAN, in Å, from the guest outwards. The interface is normal to z.", "cell": [[5.11, 5.57, 0.0], [-15.33, 11.14, 0.0], [-0.8, 1.39, 23.283]], "atoms": "B 0.00 0.00 0.00; Ni -0.72 -1.69 -0.79; Ni 1.69 -0.95 -0.73; Si -2.05 0.22 -0.71; Si 0.24 2.15 -0.57; Ta -1.25 1.03 1.61; Ta 0.56 -1.48 1.65; Si 0.07 -0.36 -2.43; Ta 1.59 1.18 1.57; Ni 1.77 1.11 -2.40; Ni -0.87 1.75 -2.55; N -1.04 -0.71 3.06; Ta -2.40 -1.64 1.58; Ni -2.13 2.52 -0.51; Si 1.07 -3.13 -0.55; Si 3.38 0.42 -0.60; Ni 2.52 2.44 -0.42; N 0.06 1.93 3.07; N 1.90 -0.45 3.07; Ta -0.23 3.64 1.59; Ta 3.49 -1.15 1.60; Ni -3.91 -1.06 -0.68; Si -2.47 -2.23 -2.43; Ni -3.40 1.15 -2.39; Si 2.77 -2.31 -2.36; Ta -0.60 -3.98 1.58; N 0.79 -3.10 3.09; Ni -0.83 -1.73 -4.01; Ni 1.76 -1.02 -3.99; N -2.92 1.65 3.02; Ta -4.21 0.71 1.49; Ni -0.72 -3.84 -2.29; Si -1.78 0.49 -4.14; Ta 0.54 -1.41 4.50; Si 0.78 2.38 -4.03; Ta 2.35 -3.81 1.62; Ta -1.33 0.95 4.48; N 2.94 2.22 3.03; Ni 4.38 -1.87 -0.77; Si -1.18 4.71 -0.53; Ta 1.62 1.23 4.48; Ta -3.22 3.38 1.59; Si -2.45 3.42 -2.58; N -3.98 -0.99 3.02; Si -4.45 2.44 -0.66; Si 0.90 -3.24 -3.96; Si 3.45 0.49 -3.95; Ta -2.41 -1.69 4.47; Ni -3.44 -1.00 -4.08; Ni 1.99 -4.52 -2.37; N -1.84 4.28 3.03; N 3.73 -2.79 3.07; Ni 5.58 0.31 -0.39; Si 3.62 -4.34 -0.51; Si 0.13 -0.42 -5.66; N 4.81 -0.14 3.04; Ta -0.25 3.60 4.46; Si -5.13 -0.34 -2.56; Ta 3.49 -1.13 4.49; Ni -0.88 3.92 -4.23; Ni -3.50 4.66 -0.81; Si 5.39 -0.49 -2.45; Ni 1.82 1.09 -5.62; N -1.06 -0.71 5.93; Ta -0.55 -4.06 4.49; Ni -0.74 1.76 -5.79; Ta -4.28 0.67 4.43; Ni 4.36 -1.70 -4.06; N 0.02 1.93 5.91; N 1.89 -0.43 5.94; Ta 2.41 -3.77 4.48; Ta -3.21 3.30 4.45; Si -4.21 2.39 -4.21; Ni 4.58 -3.79 -2.47; Ta 5.28 -3.47 1.59; Ta -2.15 5.95 1.55; Si -2.43 -2.30 -5.69; Ta 6.40 -0.93 1.61; Ni -5.83 1.86 -2.64; Si 2.72 -2.28 -5.67; N -5.87 1.35 2.99; N 0.80 -3.08 5.94; N -2.95 1.64 5.89; N 2.67 -5.46 3.03; Ni -3.29 1.11 -5.85; Ni -0.72 -3.80 -5.64; N -4.83 3.97 2.99; Ni 2.61 -6.43 -0.58; N 2.97 2.21 5.92; Ta -6.20 2.98 1.52; Si 6.46 -2.82 -0.65; Ni -3.38 4.60 -4.30; N -4.02 -1.00 5.89; Si -2.41 3.31 -5.95; Si -7.00 1.63 -0.69; Ni -6.06 3.96 -1.00; Si 3.54 -5.05 -4.07; Ni 1.86 -4.46 -5.69; N -1.87 4.27 5.88; Ta 0.54 -1.41 7.39; Ta -1.34 0.95 7.37; N 3.76 -2.79 5.92; Ni -0.82 -1.72 -7.31; Ni 1.73 -1.00 -7.29; Si -4.95 5.12 -2.62; Ta 4.28 -6.13 1.53; Si -1.68 0.45 -7.44; Ta 1.62 1.23 7.37; N 4.84 -0.15 5.93; Si -4.98 -0.39 -5.87; Ta -2.14 5.94 4.43; Ni 5.84 -5.07 -0.53; Ta -5.14 5.64 1.46; Si 0.91 2.32 -7.37; N 6.71 -2.52 3.03; Si 5.28 -0.39 -5.72; Ta 5.37 -3.48 4.47; Ni -3.24 6.68 -2.58; Ta 6.44 -0.84 4.47; Ta -2.42 -1.69 7.36; Si 0.89 -3.17 -7.30; Si 6.11 -3.16 -4.19; Si -6.81 0.56 -4.29; Si 3.40 0.52 -7.31; Ni 6.97 -0.99 -4.13; Ta -0.26 3.59 7.33; Ta -6.18 3.00 4.43; N -3.77 6.61 2.99; Ni 4.43 -3.77 -5.75; Ni -3.35 -1.04 -7.41; N 5.64 -5.14 3.02; Ta 3.50 -1.12 7.38; Ni -5.90 3.91 -4.34; Si -4.48 7.03 -0.68; N -5.90 1.34 5.87; N 2.69 -5.43 5.91; Ni -0.74 3.88 -7.54; Ni -5.82 1.79 -5.96; Ta -4.30 0.66 7.33; Si 5.48 -6.03 -2.57; N -4.83 3.98 5.87; Ta 2.42 -3.76 7.36; Ni 7.10 -4.28 -2.51; Ta -3.23 3.29 7.34; Ni 4.28 -1.65 -7.37; Si -7.53 3.34 -2.73; Ta 4.30 -6.11 4.44; Si 8.09 -2.13 -2.44; Ta -5.11 5.63 4.41; Ta 4.57 1.52 7.39; N -1.08 -0.70 8.81; Ni 4.77 -7.50 -0.76; N 0.01 1.93 8.78; Si -4.18 2.37 -7.61; Ta 8.31 -3.15 1.48; N 1.90 -0.43 8.81; Si 0.15 -0.58 -9.05; N -7.79 3.68 3.01; Ni -0.62 1.67 -8.97; N 6.73 -2.49 5.90; Ni 1.85 1.07 -9.04; Si -6.89 6.20 -0.70; Si -8.35 4.05 -0.58; Si -4.93 5.16 -6.02; N 0.78 -3.07 8.83; Ta 7.24 -5.78 1.62; N -2.96 1.64 8.79; Ni 4.41 -7.24 -4.24; N 4.57 -7.76 2.99; Ni -3.30 4.57 -7.68; N 2.96 2.22 8.80; Ni -3.26 6.68 -6.02; Si -2.35 -2.32 -8.99; Si 3.44 -5.02 -7.39; N -3.76 6.61 5.86; N 5.65 -5.12 5.89; Ta -2.15 5.93 7.30; Ni -5.74 7.32 -2.61; N -4.01 -0.99 8.75; Si 2.62 -2.15 -9.07; Ta -9.17 2.72 1.56; N -6.72 6.32 3.00; Ni -0.70 -3.80 -8.92; Ta 5.39 -3.46 7.36; Ni -3.16 1.08 -9.20; Ta 6.46 -0.83 7.36; N -1.89 4.28 8.73; Si 5.31 -5.97 -5.94; Ta 8.34 -3.17 4.42; N 3.79 -2.79 8.79; Ta -6.18 3.00 7.32; Si -2.25 3.22 -9.25; Si 7.87 -2.27 -5.84; N 4.85 -0.16 8.82; Si 6.00 -3.13 -7.47; Ni 1.83 -4.41 -8.95; Ni 6.86 -0.97 -7.42; Si -7.51 3.29 -6.04; Ni 6.98 -4.45 -5.93; Si -6.72 0.50 -7.67; Ta 0.46 -1.36 10.29; Ni -5.89 3.87 -7.67; Ta -1.33 0.97 10.29; N -7.79 3.67 5.88; Si 5.24 -0.38 -9.02; Ta 1.61 1.24 10.24; Ta 4.31 -6.10 7.32; Si -4.64 -0.65 -9.36; Ni 6.91 -6.57 -4.35; Si -9.30 2.33 -4.29; Ta -9.14 2.70 4.43; Ta -5.11 5.63 7.31; N -5.93 1.34 8.73; Ta -8.07 5.33 4.45; N 2.73 -5.45 8.74; Ta -2.47 -1.67 10.24; Ni 4.35 -3.64 -9.03; N -4.82 3.97 8.75; Si 8.55 -5.02 -4.24; Ta -0.31 3.65 10.15; Ta 3.46 -1.19 10.28; Ni 1.65 -0.94 -10.75; N -6.71 6.32 5.87; Ni -0.72 -1.97 -10.75; Si 0.47 1.18 -10.91; Ni -5.73 1.72 -9.31; Ta -4.35 0.67 10.19; Si -2.21 -0.17 -10.88; Ta 2.40 -3.81 10.20; Ta -3.23 3.29 10.28; Ni 4.28 -7.24 -7.56; Si 3.38 0.80 -10.81; Ta 4.52 1.53 10.30; N 6.75 -2.49 8.78; Ni -0.60 3.59 -10.87; Si 0.68 -3.92 -10.82; N 9.69 -2.20 5.87; Ta 8.35 -3.17 7.32; Ni 4.16 -1.46 -10.70; N -3.76 6.61 8.73; N 5.69 -5.11 8.75; Ni -3.22 -2.33 -11.04; Si -4.91 5.18 -9.35; Ni 9.53 -3.80 -5.96; Si -4.12 2.37 -10.93; Ta -2.17 5.92 10.16; Ta -9.14 2.70 7.32; Si 5.10 -5.89 -9.22; Ta -8.06 5.34 7.32; Si 3.33 -4.65 -10.70; Ta 5.45 -3.43 10.30; Ta 6.48 -0.81 10.25; Ni -3.17 4.52 -10.87; Ni 6.84 -6.59 -7.72; Si 7.74 -2.20 -9.24; Ni 6.82 -4.39 -9.23; N -7.81 3.68 8.74; Ta -6.25 3.02 10.21; Si -9.36 2.35 -7.72; Si -7.47 3.27 -9.42; Si 8.53 -5.09 -7.62; Ta 4.35 -6.07 10.15; Ni -8.31 1.11 -9.43; Ta -5.11 5.59 10.18; N -6.71 6.31 8.75; Si 5.87 -3.00 -10.86; Ni 6.72 -0.77 -10.77; Si -6.54 0.41 -10.96; Ni -5.81 3.93 -10.96; N 9.73 -2.18 8.73; Ni 4.02 -6.97 -10.92; Ta 8.41 -3.15 10.19; Ni 9.37 -3.82 -9.28; Ta -9.12 2.66 10.23; Ta -8.08 5.34 10.21; Ni 6.54 -6.63 -10.84; Si 8.24 -5.19 -10.89; Si -9.64 2.34 -10.99"}, "run_times": ["relaxations with the learned potential PET-MAD, which propose the guest's sites, 4 runs (96 to 277 atoms): 179 to 1,058 s each on 16 vCPUs (AMD EPYC, Intel Xeon).", "r²SCAN relaxation, 4 runs (96 to 97 atoms): 129 to 181 s each on 8 vCPUs (AMD EPYC, AMD EPYC 9755).", "r²SCAN single point, with a search for lower electronic states, in the DFT code, 3 runs (96 to 97 atoms): 430 to 801 s each on 8 vCPUs (AMD EPYC, Intel Xeon).", "PBEsol stresses of the perfect crystal, for its lattice, in the DFT code (8 atoms): 54 s on 16 vCPUs (AMD EPYC).", "PBEsol single point, with a search for lower electronic states, in the DFT code, 2 runs (96 to 97 atoms): 255 to 303 s each on 8 vCPUs (AMD EPYC, Intel Xeon).", "RPBE stresses of the perfect crystal, for its lattice, in the DFT code (8 atoms): 49 s on 16 vCPUs (AMD EPYC).", "RPBE single point, with a search for lower electronic states, in the DFT code, 2 runs (96 to 97 atoms): 246 to 293 s each on 8 vCPUs (AMD EPYC).", "r²SCAN relaxation, 11 runs (277 to 278 atoms): 503 to 2,372 s each on 16 vCPUs (AMD EPYC, Intel Xeon).", "r²SCAN single point, with a search for lower electronic states, in the DFT code, 2 runs (277 atoms): 90 to 620 s each on one H200.", "r²SCAN single point, with a search for lower electronic states, in the DFT code, 6 runs (278 atoms): 1,602 to 2,516 s each on 32 vCPUs (AMD EPYC, Intel Xeon).", "PBEsol single point, with a search for lower electronic states, in the DFT code, 3 runs (278 atoms): 43 to 91 s each on one H100.", "PBEsol single point, with a search for lower electronic states, in the DFT code, 2 runs (277 atoms): 42 to 70 s each on one H200.", "RPBE single point, with a search for lower electronic states, in the DFT code, 3 runs (278 atoms): 46 to 97 s each on one H100.", "RPBE single point, with a search for lower electronic states, in the DFT code, 2 runs (277 atoms): 54 to 83 s each on one H200.", "r²SCAN relaxation (277 atoms): 28 s on one H200.", "r²SCAN relaxation (278 atoms): 385 s on 32 vCPUs (AMD EPYC).", "r²SCAN relaxation, 3 runs (277 to 278 atoms): 27 to 35 s each on one H100.", "r²SCAN single point, with a search for lower electronic states, in the DFT code, 2 runs (278 atoms): 613 to 720 s each on one H100."]}